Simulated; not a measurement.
{"material": "amorphous Ge₂₈In₁₈Se₅₄", "nominal_atomic_percent": {"Ge": 28.0, "In": 18.0, "Se": 54.0}, "how_its_cells_were_made": "A learned potential (a NEP) cooled 6 melts of about 100 atoms (starting temperature 1200 K) at 0.7 to 2.1 K/ps, under 0.3 GPa, and another, PET-MAD, annealed them. VASP, in r²SCAN+rVV10 without spin, then relaxed each glass's atoms and volume at 0 K. The melts were cooled under a load, which was chosen to bring six trial glasses near their measured densities. So fast a quench leaves more disorder than a real glass has, and the composition may really crystallise or unmix.", "remarks": ["Some of these results are doubtful; see the notes after them."], "cell": "Number 4 of 5. One cell's values scatter about the glass's.", "atoms_in_the_cell": {"Ge": 28, "In": 18, "Se": 54}, "structure": {"method": "A learned potential's quench, last relaxed in r²SCAN+rVV10 by our DFT code.", "cubic_cell_side_angstrom": 13.95, "positions_angstrom": {"Ge": [[8.27, 13.15, 5.35], [1.97, 0.64, 2.65], [10.98, 10.41, 5.73], [6.41, 4.83, 6.83], [6.15, 2.0, 11.7], [11.34, 2.32, 7.48], [13.79, 3.42, 3.85], [8.91, 3.56, 3.21], [0.42, 6.1, 11.47], [6.79, 5.61, 10.45], [8.23, 8.45, 0.44], [0.46, 11.36, 3.51], [8.23, 3.52, 5.72], [13.18, 3.53, 8.84], [5.34, 2.15, 1.78], [0.9, 8.46, 13.69], [6.32, 7.71, 1.99], [4.83, 6.63, 4.3], [7.37, 7.8, 9.37], [6.76, 0.29, 2.52], [4.33, 8.7, 5.76], [5.47, 10.17, 7.45], [2.11, 1.46, 7.7], [13.59, 2.71, 11.21], [2.42, 9.05, 2.19], [11.97, 6.49, 3.62], [12.93, 13.18, 0.84], [9.33, 9.55, 9.75]], "In": [[12.59, 13.88, 5.24], [8.25, 13.61, 9.16], [3.33, 5.59, 9.15], [1.26, 4.69, 1.02], [1.56, 10.63, 7.77], [10.37, 10.67, 12.86], [10.69, 6.17, 11.95], [9.96, 6.85, 6.48], [10.36, 1.33, 12.51], [0.68, 7.89, 5.08], [7.69, 4.51, 13.55], [12.27, 13.41, 9.72], [0.85, 11.79, 11.76], [5.33, 11.01, 2.83], [4.61, 13.13, 13.53], [4.09, 13.06, 9.98], [4.73, 1.59, 6.2], [9.17, 11.08, 3.31]], "Se": [[10.26, 11.92, 10.46], [3.35, 11.33, 11.84], [13.19, 8.35, 2.82], [6.84, 12.4, 0.99], [7.03, 9.27, 3.82], [7.77, 1.42, 6.78], [13.66, 0.33, 11.93], [7.93, 1.87, 13.53], [3.23, 10.39, 4.4], [7.57, 11.17, 7.21], [13.7, 10.46, 5.78], [12.3, 4.59, 2.25], [1.34, 13.55, 4.71], [10.95, 8.89, 7.73], [12.77, 5.82, 9.68], [5.53, 5.45, 12.48], [8.9, 4.53, 10.95], [2.95, 1.37, 10.01], [3.49, 2.39, 3.28], [5.95, 3.86, 8.96], [13.17, 6.6, 13.48], [13.72, 10.92, 9.58], [2.69, 12.71, 1.4], [6.3, 13.39, 11.36], [13.68, 0.48, 7.77], [0.1, 1.79, 1.76], [9.74, 4.41, 7.43], [9.65, 6.89, 3.93], [7.19, 7.14, 6.96], [1.6, 4.04, 11.81], [1.34, 3.83, 7.76], [10.5, 13.21, 0.17], [11.98, 3.41, 12.88], [4.58, 9.21, 0.92], [1.84, 7.94, 11.36], [5.69, 13.22, 4.41], [4.16, 4.93, 6.04], [13.43, 10.64, 13.62], [12.1, 12.32, 3.1], [3.81, 12.07, 7.56], [11.19, 8.61, 11.19], [4.29, 1.93, 13.56], [10.24, 9.49, 1.32], [5.33, 9.13, 9.59], [2.53, 6.79, 3.35], [11.75, 2.36, 4.89], [9.48, 6.23, 0.39], [10.74, 12.63, 6.76], [7.83, 9.7, 12.4], [6.52, 4.16, 2.23], [2.36, 8.15, 7.23], [12.91, 6.02, 5.77], [8.91, 1.01, 3.09], [10.41, 1.45, 9.94]]}}, "density": {"method": "The volume that VASP's r²SCAN+rVV10 gave after the learned potential's quench.", "known_error": "It was about 4% under the measured density in 32 chalcogenide glasses and films.", "g_per_cm3": 5.12}, "thermal_conductivity": {"method": "Calculated by the harmonic theory of Allen and Feldman, in r²SCAN+rVV10 without spin, by our plane-wave PAW DFT code. That relaxed the cell's atoms again at its volume, to 0.003 eV/Å, and found its force constants by perturbation theory, at 300 eV and Γ. They were interpolated to 4×4×4 wavevectors, with the long-ranged forces of the Born charges. A mode's diffusivity sums its couplings to the others by the heat flux, and we gave that sum's delta function a Gaussian's standard deviation of 0.39 meV, which is four spacings of the lower half of the modes. The modes have Bose–Einstein statistics, and the structure is frozen at every temperature. Anharmonicity, the long free paths of sound waves, any electrons' heat and a film's interfaces are left out.", "known_error": "It usually reads low, and it failed its check on changes. For about 35 chalcogenide glasses and films at room temperature, it gave a median of about 0.75 of the measured value, and 0.6 to 1.15 for eight in ten. Most bulk selenides read about 0.7, as did Ge₂Sb₂Te₅, the best-measured film, while one laboratory's films and two Te-rich glasses mostly read high. It followed the changes among bulk Ge–Ga–Se glasses, but among like tellurides it did worse than assuming none. Other temperatures are unchecked, and many such glasses soften or crystallise below 600 K.", "at_300_k_w_per_m_k": 0.207, "along_x_y_and_z_at_300_k_w_per_m_k": [0.197, 0.222, 0.203], "by_temperature_w_per_m_k": {"100 K": 0.183, "150 K": 0.197, "200 K": 0.203, "250 K": 0.206, "300 K": 0.207, "400 K": 0.209, "500 K": 0.21, "600 K": 0.21}}, "dielectric_response": {"method": "Perturbation theory in r²SCAN+rVV10 by our DFT code, on one shifted k-point, with the ions' part from the harmonic modes at Γ. One soft mode can dominate that part in a cell.", "known_error": "These weren't checked against measurements, and defect levels in a quenched cell's gap can inflate them. In 99 chalcogenide cells the electronic constant was a median 6% above that of a method in VASP, and the static one 9%. In this cell, the program warned that the k-points may be too few for this response.", "electronic_dielectric_constant": 12.2, "static_dielectric_constant": 26.6, "mean_born_charges_e": {"Ge": 2.36, "In": 2.96, "Se": -2.21}}, "notes_on_the_results": {"remarks": ["1 of the 6 melts showed Bragg peaks at first, and ended amorphous only when cooled again, faster.", "1 of the 6 melts ended with crystallites or stacked layers, and is left out."]}, "run_times": ["r²SCAN+rVV10 relaxation, perturbation theory with a field and Allen–Feldman sums in our DFT code (100 atoms): 969 s on 16 vCPUs (AMD EPYC)."]}